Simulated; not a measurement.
{"formula": "NaPbBiS3", "space_group": "P2_1/m", "property": "spin–orbit splittings at the band edges", "method": {"name": "r²SCAN with spin–orbit coupling", "program": "dft", "known_error": "In our tests on 11 semiconductors with no atom heavier than tellurium, r²SCAN's split-off energies were typically 5% under the measured ones (in Carrier and Wei, arXiv:cond-mat/0403409), while its gaps are usually too narrow, and its spin splittings have had only one test against measurement (Sakano et al., arXiv:1205.3005)."}, "notes": ["The bands, and so the gap, were made self-consistent with spin–orbit coupling, with no atom moved.", "The crystal has an inversion, which with time reversal keeps every level twofold, so no band's spins are split.", "Coordinates of k are in the reciprocal axes of the conventional cell.", "The remaining notes are on the crystal's structure and ground state.", "The ground state's two gaps alone don't show whether spin–orbit coupling has inverted the bands.", "Without spin–orbit coupling, the gap in r²SCAN+rVV10 of a compound of Pb, Bi or Po can be far wider than the real one, as it is in PbTe and Bi₂Te₃.", "With spin–orbit coupling a gap in r²SCAN+rVV10 is usually too narrow, unless the bands are inverted, so it needn't be nearer the real one than the gap without."], "caution": "Some of these results are doubtful; see the notes after them.", "structure": {"cell": {"a": 7.139, "b": 4.072, "c": 10.129, "beta": 90.4}, "sites": [["Na", "2e", 0.2504, 0.25, 0.501], ["Pb", "2e", 0.5795, 0.25, 0.1775], ["Bi", "2e", 0.9144, 0.25, 0.8217], ["S", "2e", 0.2316, 0.25, 0.0073], ["S", "2e", 0.5938, 0.25, 0.668], ["S", "2e", 0.9242, 0.25, 0.3303]], "relaxed_in": "r²SCAN+rVV10", "starting_structure": "a calculated one from the Alexandria database"}, "values": {"r²SCAN_gap_without_the_coupling_eV": 1.39, "r²SCAN_gap_with_the_coupling_eV": 0.86, "valence_top_at": "zone-boundary point k = (0.5, 0, 0)", "conduction_bottom_at": "Γ", "valence_spin_splitting_meV": 0, "valence_spin_splitting_coefficient_α_eV_Å": 0, "conduction_spin_splitting_meV": 0, "conduction_spin_splitting_coefficient_α_eV_Å": 0}, "ground_state": {"method": "r²SCAN+rVV10", "program": "dft", "energy_above_hull_meV_per_atom": 12, "magnetic_order": "none"}, "notes_on_the_results": {"notes": ["In so narrow a gap the coupling may have inverted the bands, which this calculation doesn't check.", "Without the coupling, neither edge is a threefold level that lies clear of the other bands, so no split-off energy is given."]}, "run_times": {"this_property": ["r²SCAN single point, 2 runs (12 atoms): 13 s (36 k-points) and 18 s (144 k-points) on 4 vCPUs (Intel Xeon).", "r²SCAN single point with band energies (12 atoms, 36 k-points, bands at 86 k-points): 11 s on 16 vCPUs (Intel Xeon).", "r²SCAN single point with band energies (12 atoms, 36 k-points, bands at 16 k-points): 16 s on 4 vCPUs (Intel Xeon).", "r²SCAN+SOC single point with band energies (12 atoms, 36 k-points, with a search for the band edges over many further k-points): 15 s on 16 vCPUs (AMD EPYC).", "Together these used 10 vCPU-minutes."]}}